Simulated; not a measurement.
{"formula": "MgMn2O4", "space_group": "Cm", "property": "magnetic ordering temperature, exchange couplings and magnons", "method": {"name": "r²SCAN+U (U = 1.7 eV on Mn) fit to collinear orders' energies, with a classical Monte Carlo", "program": "The DFT code and UppASD 6.0.2", "known_error": "On oxides and fluorides with a U it was mostly too low, and came within a quarter of the measured ordering temperature for 7 of 9 in our first test but only 1 of 11 in a second, where it gave 0.1 to 2 times the measured one, and it was far too high for a ferromagnetic iodide."}, "notes": ["The couplings are from the energies of collinear orders, with the relaxed crystal held. 24 runs were made, in cells of up to 28 atoms. The k-meshes have 64 to 125 points.", "The magnons are from linear spin-wave theory without anisotropy.", "The Curie–Weiss temperature is much rougher than an ordering temperature, and can have the wrong sign where couplings compete.", "A coupling's neighbours are the number of such pairs that an atom of its first site has, on average.", "With a U the couplings and magnons may still be too strong. Classical spins order too low, which can hide that in the temperature.", "An element's sites are numbered as they come in the structure.", "The remaining notes are on the crystal's structure and ground state.", "In our tests on oxides, the gap in r²SCAN with a U missed measured ones by 0.5 eV on average, and was about as often too wide as too narrow.", "r²SCAN+U can choose the wrong magnetic order, or give one to a crystal that really has none."], "caution": "Some of these results are doubtful; see the notes after them.", "values": {"neel_temperature_K": 130, "mean_field_temperature_K": 210, "curie_weiss_temperature_K": 94, "model_keeps_the_order": true, "magnon_bandwidth_meV": 45, "fastest_magnon_speed_km_per_s": 3.6, "slowest_magnon_speed_km_per_s": 2.3, "mean_spins_with_what_they_induce_μB": {"Mn1": 3.0, "Mn2": 5.0, "Mn3": 4.0}, "chief_couplings": [{"pair": "Mn1–Mn3", "distance_Å": 2.99, "neighbours": 2, "spins": "parallel", "J_meV": 11.3}, {"pair": "Mn1–Mn3", "distance_Å": 2.99, "neighbours": 2, "spins": "parallel", "J_meV": 7.5}, {"pair": "Mn3–Mn3", "distance_Å": 3.01, "neighbours": 1, "spins": "parallel", "J_meV": 15.5}, {"pair": "Mn3–Mn3", "distance_Å": 3.01, "neighbours": 1, "spins": "parallel", "J_meV": 14.3}, {"pair": "Mn1–Mn2", "distance_Å": 3.45, "neighbours": 2, "spins": "parallel", "J_meV": 6.1}, {"pair": "Mn1–Mn2", "distance_Å": 3.52, "neighbours": 1, "spins": "opposed", "J_meV": -1.7}, {"pair": "Mn2–Mn3", "distance_Å": 3.46, "neighbours": 2, "spins": "parallel", "J_meV": 2.4}, {"pair": "Mn2–Mn3", "distance_Å": 3.62, "neighbours": 2, "spins": "opposed", "J_meV": -9.7}]}, "measured": ["Measured on MgMn2O4 (I41/amd): Curie-Weiss temperature -450 K.", "Measured on MgMn2O4 (I41/amd): Curie-Weiss temperature -500 K.", "Measured on MgMn2O4 (spinel): Néel temperature 49 K."], "structure": {"cell": {"a": 10.19, "b": 6.014, "c": 6.002, "beta": 125.16}, "sites": [["Mg", "2a", 0, 0, 0], ["Mg", "2a", 0.3756, 0, 0.6034], ["Mn", "2a", -0.0001, 0, 0.5021], ["Mn", "2a", 0.6223, 0, 0.3965], ["Mn", "4b", 0.2491, 0.2497, 0.0013], ["O", "2a", 0.2278, 0, 0.714], ["O", "2a", 0.2447, 0, 0.2005], ["O", "2a", 0.7564, 0, 0.8075], ["O", "2a", 0.773, 0, 0.2867], ["O", "4b", 0.0136, 0.2249, 0.7494], ["O", "4b", 0.4838, 0.2796, 0.2508]], "relaxed_in": "r²SCAN+U (U = 1.7 eV on Mn)", "starting_structure": "a calculated one from the Alexandria database"}, "ground_state": {"method": "r²SCAN+U", "program": "dft", "energy_above_hull_meV_per_atom": 18, "magnetic_order": "antiferromagnetic"}, "notes_on_the_results": {"notes": ["They are fitted to E = −Σ J e·e over pairs of unit vectors, so a positive J favours parallel spins. There are 16 couplings, out to 5.4 Å, which take in those of longer bonds. Of the couplings, 8 are too small to tell from none, and taken as none. The fit has no separate term for one bond within that reach, at 5.43 Å, so its coupling is either missing or taken in by others. The fit misses the energies by 0.72 meV per spin, where those energies span 36 meV per spin. So large a misfit could hide weak couplings that matter, so the results are rough.", "All of one atom's couplings add up to: Mn1 +51.6, Mn2 +38.1, Mn3 +60.8 meV. In such a sum each counts as positive where it favours this order. In the model, parallel spins lie 11 meV per spin above this order, with the structure held.", "In the model this order is stable against every small turn, so no spiral, canting or other order lies lower.", "With the same couplings, quantum spins that all had one S would have mean-field and Curie–Weiss temperatures (S + 1)/S times as large as these classical ones. But the model's moments differ in size, and if the real spins do too, no such factor holds.", "The remaining notes are on the crystal's structure and ground state.", "The crystal lies 18 meV per atom above another structure of this formula, a measured one (COD 1528844) in space group I4_1/amd."]}, "run_times": {"this_property": ["r²SCAN+U single point, 20 runs (spin-polarised): from 15 s (28 atoms, 64 k-points) to 48 s (28 atoms, 72 k-points) on 16 vCPUs (AMD EPYC), summing to 7.8 min.", "r²SCAN+U single point, 4 runs (14 atoms, 5×5×5 k-mesh, spin-polarised): 30 to 34 s each on 4 vCPUs (AMD EPYC), summing to 2.2 min.", "UppASD, classical Heisenberg Monte Carlo temperature scan with the model's ground state and spin waves (8 spins and 26 couplings per cell, supercells of some thousands of spins): 23 s on 16 vCPUs (AMD EPYC).", "Together these used 2.3 vCPU-hours."]}}